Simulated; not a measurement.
{"film": "amorphous In–Ga–Zn oxide (In:Ga:Zn = 1:2:1)", "defect": "an oxygen vacancy", "method": "Plane-wave PAW DFT in VASP 6.6.1, with the potentials In_d, Ga_d_GW, Zn, O and H, at 450 eV, in a periodic amorphous cell of about 72 metal atoms, made self-consistent at the one k-point (¼, ¼, ¼). Each run begins with a rough one in PBEsol, which in a charged cell gives a BRMIX warning, as it starts from neutral atoms. Every run is a single point at a structure that r²SCAN relaxed in our DFT code, in a cell that a learned potential had quenched. A defect's structure is a minimum from a search about one site. It needn't be the lowest there, nor its charge the stable one. The cell has one defect for about 100 O, and a uniform background cancels any charge. Its O are matched to the perfect film's by the least movement, which also names any vacant site, and a distance from the defect is from the nearest of that site and its H. r²SCAN and LAK are meta-GGAs, and HSE06 is a screened hybrid. A hyperfine coupling, as ESR or ENDOR sees it, is between the cell's one unpaired electron and a nucleus, with the atoms at rest, scalar relativity and no spin–orbit coupling. It has an isotropic (Fermi contact) part and a dipolar one, and its principal values include both. The core's polarisation is included for O, and left out for the metals. The nuclear g-factors are 5.586 for ¹H, −0.758 for ¹⁷O, 1.231 for ¹¹⁵In, 1.344 for ⁶⁹Ga and 0.350 for ⁶⁷Zn, from PySCF's table. An atom's spin is that within its own sphere, so the atoms' spins add up to less than one, and H's small sphere holds only about 37% of a neutral H atom's. The spread is the share of the atoms over which the spin lies, by the participation ratio of their spins' sizes. The pattern's standard deviation is that in field of all the ESR lines together, resolved splittings included, from the couplings of all the cell's In, Ga and H, taken as those isotopes, over all directions, at a g of 2 and in a much greater field. It isn't one line's width, and where one nucleus gives most of it, ESR may see separate lines. In, Ga and Zn count as bonded to O within 2.65, 2.35 and 2.5 Å, and to H within 2.45, 2.2 and 2.25, and H to O within 1.3.", "film's_making": "The film is modelled by 8 cubic, periodic and stoichiometric cells of 171 atoms, with no surface and no hydrogen of their own. A learned potential cooled each from a melt, at 10 K/ps from 1,900 to 700 K, at no pressure. r²SCAN relaxed the cells to zero pressure, though a cube keeps a shear stress of about 1 GPa, and aged them: it put a vacancy (neutral, and +2) or a proton at each O, or a hydride beside each metal atom, relaxed, undid that and relaxed again, and kept any form that was over 0.04 eV lower with no O–O or metal–metal bond. A wider search can still find lower ones. A sputtered or ALD film isn't made so, and its structure may differ.", "known_errors": "Such a form is almost never the stable one, and many sites have none. Of about 2,100, 99% lay over the mean of the two neighbouring charges in HSE06, and a neutral H atom by 1.7 to 3.2 eV. In eight small radicals in r²SCAN, each element's largest principal values were on average within 3% of those of PySCF with all electrons. In another, whose spin lies in a p orbital of O, r²SCAN's isotropic part there was 50% too large, and HSE06's 4%. At a Zn with spin in its d shell, the core's term that is left out can exceed the isotropic coupling. In six defects' cells in r²SCAN, four k-points moved the largest isotropic coupling by at most 3%, though in three the gap closed, so a larger cell, which wasn't tried, might not hold the electron so. LAK's and HSE06's values are at r²SCAN's structure, and would differ at their own. No second code has repeated a film.", "lab_check": "Against the largest principal values at ten nuclei, of interstitial Zn in ZnSe, H in CaF₂, muonium in MgO and the radicals ZnH, GaO and InO, HSE06's median miss was 5%, with eight within 30%, which passes our bars of 15% and three quarters. r²SCAN's was 5%, and LAK's 6%. But the only Ga and In among them, in GaO and InO, were 46 and 68% too small in HSE06, 30 and 44% in r²SCAN, and 10 and 12% in LAK. We found no measured coupling of a vacancy, or in a film.", "series": "Hyperfine couplings: oxygen vacancies in amorphous In–Ga–Zn oxide (In:Ga:Zn = 1:2:1)", "cell": {"name": "cell 2, site 98", "atoms_with_no_defect": "In18 Ga36 Zn18 O99", "side_Å": 12.88, "film's_density_g/cm³": 5.66}, "charge": "+1", "metals_about_the_vacant_site_in_the_perfect_film": "InGa2", "atoms_within_4_Å_of_the_defect_or_described_below,_by_their_numbers_in_this_cell,_xyz_in_Å": "the vacant site: 0.00 0.00 0.00; Ga 20: -1.52 -0.68 -0.26; In 15: 1.42 -1.18 -0.09; O 95: 0.97 1.53 -1.04; O 82: -2.64 0.75 0.10; Ga 49: 0.79 2.60 0.51; O 145: -0.67 -0.79 2.67; O 144: -1.77 -0.96 -2.06; O 163: -1.69 -2.33 0.59; O 87: 1.17 1.77 2.10; O 106: 0.81 -2.32 -1.82; O 150: 2.58 -0.68 1.67; Zn 67: -0.03 1.85 -2.69; O 111: 1.06 -2.84 1.21; O 99: -0.97 3.11 0.62; Ga 44: -0.27 -1.47 -3.02; Ga 41: -0.51 -2.60 2.20; Zn 69: -2.18 2.57 -0.81; O 81: 0.37 0.14 -3.72; O 153: 3.41 -1.69 -0.55; Ga 40: 2.76 0.85 2.58; Zn 54: 2.64 2.50 -1.56; O 158: -1.97 1.99 -2.84; In 10: 2.49 -2.35 2.88; Ga 45: -4.41 0.34 -0.32", "about_this_form": ["The perfect film here is a lower form of the cell, to which the search for this defect led."], "electrons": "one more than O²⁻, OH⁻, H⁻ and H₂ need", "spin's_spread": {"r²SCAN": 0.05, "LAK": 0.049, "HSE06": 0.043}, "atom_with_the_most_spin_in_its_sphere": {"r²SCAN": "Ga 20", "LAK": "Ga 20", "HSE06": "In 15"}, "nuclei,_which_are_any_H_and_the_atoms_with_the_most_spin_or_contact_density": [{"nucleus": "⁶⁹Ga of atom 20", "neighbours": "O at 1.83, 1.86 and 1.86 Å; nearest metal In at 2.98 Å", "from_the_defect_Å": 1.68, "in_the_perfect_film": "O at 1.84, 1.84, 1.84 and 1.87 Å; nearest metal Ga at 3.08 Å", "moved_from_there_Å": 0.16, "spin_in_s,_p_and_d": {"r²SCAN": "0.061 0.081 0.011", "LAK": "0.062 0.082 0.010", "HSE06": "0.061 0.083 0.012"}, "isotropic_coupling_MHz": {"r²SCAN": 1164, "LAK": 1193, "HSE06": 1141}, "principal_values_MHz": {"r²SCAN": [1108, 1110, 1274], "LAK": [1132, 1134, 1313], "HSE06": [1083, 1085, 1254]}}, {"nucleus": "¹¹⁵In of atom 15", "neighbours": "O at 2.10, 2.14, 2.16 and 2.17 Å; nearest metal Ga at 2.98 Å", "from_the_defect_Å": 1.85, "in_the_perfect_film": "O at 2.06, 2.06, 2.09, 2.13 and 2.19 Å; nearest metal Ga at 3.25 Å", "moved_from_there_Å": 0.2, "spin_in_s,_p_and_d": {"r²SCAN": "0.075 0.059 0.008", "LAK": "0.078 0.064 0.006", "HSE06": "0.087 0.061 0.009"}, "isotropic_coupling_MHz": {"r²SCAN": 2250, "LAK": 2148, "HSE06": 2431}, "principal_values_MHz": {"r²SCAN": [2187, 2188, 2374], "LAK": [2080, 2083, 2280], "HSE06": [2361, 2364, 2569]}}, {"nucleus": "¹⁷O of atom 106", "neighbours_(and_how_many_O_each_metal_has)": "Ga at 1.82 Å (4 O), Zn at 1.99 Å (4 O), In at 2.16 Å (4 O)", "from_the_defect_Å": 3.06, "in_the_perfect_film": "Ga at 1.83 Å (4 O), Zn at 1.99 Å (4 O), In at 2.13 Å (5 O)", "moved_from_there_Å": 0.05, "spin_in_s,_p_and_d": {"r²SCAN": "0.005 0.075 0.000", "LAK": "0.005 0.074 0.000", "HSE06": "0.006 0.076 0.000"}, "isotropic_coupling_MHz": {"r²SCAN": -44.7, "LAK": -46.9, "HSE06": -46.2}, "principal_values_MHz": {"r²SCAN": [-29.8, -30.2, -74.2], "LAK": [-33.2, -33.5, -73.9], "HSE06": [-30.9, -31.4, -76.4]}}, {"nucleus": "¹⁷O of atom 95", "neighbours_(and_how_many_O_each_metal_has)": "Ga at 1.90 Å (4 O), Zn at 1.96 Å (4 O), Zn at 2.00 Å (4 O)", "from_the_defect_Å": 2.09, "in_the_perfect_film": "Ga at 1.83 Å (4 O), Zn at 1.87 Å (4 O), Zn at 1.89 Å (4 O)", "moved_from_there_Å": 0.7, "spin_in_s,_p_and_d": {"r²SCAN": "0.007 0.046 0.000", "LAK": "0.007 0.051 0.000", "HSE06": "0.007 0.040 0.000"}, "isotropic_coupling_MHz": {"r²SCAN": -61.9, "LAK": -65.2, "HSE06": -61.1}, "principal_values_MHz": {"r²SCAN": [-53.1, -53.3, -79.4], "LAK": [-56.2, -56.4, -83.1], "HSE06": [-52.6, -53.1, -77.6]}}, {"nucleus": "⁶⁹Ga of atom 45", "neighbours": "O at 1.82, 1.84, 1.86 and 1.89 Å; nearest metal Ga at 3.07 Å", "from_the_defect_Å": 4.44, "in_the_perfect_film": "O at 1.83, 1.84, 1.84 and 1.89 Å; nearest metal Ga at 3.02 Å", "moved_from_there_Å": 0.16, "spin_in_s,_p_and_d": {"r²SCAN": "0.002 0.002 0.001", "LAK": "0.002 0.002 0.001", "HSE06": "0.002 0.002 0.001"}, "isotropic_coupling_MHz": {"r²SCAN": 40.0, "LAK": 37.5, "HSE06": 34.4}, "principal_values_MHz": {"r²SCAN": [38.2, 38.7, 43.1], "LAK": [35.5, 35.9, 41.0], "HSE06": [32.7, 33.1, 37.3]}}, {"nucleus": "¹¹⁵In of atom 10", "neighbours": "O at 2.06, 2.11, 2.21, 2.22, 2.26 and 2.42 Å; nearest metal Ga at 3.09 Å", "from_the_defect_Å": 4.48, "in_the_perfect_film": "O at 2.05, 2.07, 2.24, 2.27, 2.28 and 2.38 Å; nearest metal Ga at 3.12 Å", "moved_from_there_Å": 0.09, "spin_in_s,_p_and_d": {"r²SCAN": "0.001 0.000 0.000", "LAK": "0.001 0.000 0.000", "HSE06": "0.001 0.000 0.000"}, "isotropic_coupling_MHz": {"r²SCAN": 37.2, "LAK": 27.5, "HSE06": 33.9}, "principal_values_MHz": {"r²SCAN": [36.5, 36.9, 38.1], "LAK": [26.7, 27.1, 28.5], "HSE06": [33.2, 33.6, 34.8]}}], "ESR_pattern's_standard_deviation_mT": {"whole": {"r²SCAN": 235.7, "LAK": 225.8, "HSE06": 253.9}, "without_the_nucleus_that_adds_most": {"r²SCAN": 46.9, "LAK": 47.9, "HSE06": 45.9}}, "run_times": ["r²SCAN single point with spin, and hyperfine couplings, in VASP (170 atoms): 2,743 s on 16 vCPUs (AMD EPYC).", "LAK single point with spin, and hyperfine couplings, in VASP (170 atoms): 2,442 s on 16 vCPUs (Intel Xeon).", "HSE06 single point with spin, and hyperfine couplings, in VASP (170 atoms): 3,352 s on 32 vCPUs (AMD EPYC)."]}